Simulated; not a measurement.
{"formula": "ZnInGaO4", "space_group": "R3m", "property": "point defect", "of": {"defect": "B on Zn's site"}, "method": {"name": "HSE06 supercell at one k-point, with the atoms relaxed from where r²SCAN left them after a search in PBEsol, and corrected for its size, with r²SCAN's changes of energy in a larger supercell of 175 atoms", "program": "VASP 6.6.1, with our DFT code for the band gap and the permittivities, and pydefect 0.10.1 for the correction", "known_error": "This sort of defect wasn't checked systematically, but donors' levels deeper than 0.1 eV were 0.3 eV from measured ones on average, and anion vacancies' 0.5 eV; those tests had no larger supercell and no relaxation in the hybrid. This method failed a later check on impurities of many sorts, though it would have passed without the cases in Ge. It missed 11 of 52 measured levels, and we allowed at most a fifth. With each missed one put at a band edge, it was off by 17% of the gap on average, and a guess of mid-gap by 24%. That leaves out 54 more, which it hadn't settled or hadn't been run for. Of the 33 in hosts other than Ge it missed 2, and was off by 9%, against that guess's 24%."}, "notes": ["Charges from +1 to −1 were calculated, in a supercell of 63 atoms whose images lie 9.9 Å apart. There, at one mean-value k-point, away from Γ, VASP relaxed eleven defect structures with PBEsol, and then, with r²SCAN, the best at each charge that the defect held. A relaxation stops, often at its first step in the second functional, once it is predicted to gain under 4 meV more in the first or 8 meV in the second, and that gain is counted. One that runs out of steps may have up to 50 meV left. The size correction (after Kumagai and Oba) uses a static permittivity of 9.4 to 13.0 by axis.", "Only the nearest neighbours are listed, so longer bonds may be left out.", "The remaining notes are on the crystal's structure and ground state.", "The gap of an oxide of Zn, Cd, In or tetravalent Sn in r²SCAN is often half the real one."], "caution": "Some of these results are doubtful; see the notes after them.", "values": {"host_band_gap_eV": 3.03, "stable_charges": [1, 0], "further_charges_may_be_stable": true, "transition_levels": [{"charges": "+1/0", "above_valence_band_eV": 3.0, "below_conduction_band_eV": 0.03, "kind": "shallow donor"}]}, "structure": {"cell": {"a": 3.311, "c": 25.764}, "sites": [["Zn", "3a", 0, 0, 0], ["In", "3a", 0, 0, 0.2157], ["Ga", "3a", 0, 0, 0.4316], ["O", "3a", 0, 0, 0.0977], ["O", "3a", 0, 0, 0.3553], ["O", "3a", 0, 0, 0.5074], ["O", "3a", 0, 0, 0.9235]], "relaxed_in": "r²SCAN", "starting_structure": "a calculated one from the Materials Project"}, "ground_state": {"method": "r²SCAN", "program": "our DFT code", "energy_above_hull_meV_per_atom": 22, "magnetic_order": "none"}, "notes_on_the_results": {"notes": ["VASP then relaxed the perfect cell and two of the defect's structures in HSE06, on the same lattice. The perfect cell's atoms moved by up to 0.02 Å, which gained 0.02 eV, and the defect's structures were given the same moves beforehand. The valence-band top is the perfect cell's highest level, moved by r²SCAN's step from its k-point to the true top. The gap of 3.03 eV is HSE06's by our DFT code on r²SCAN's structure, plus the 0.02 eV by which relaxing widened it at the cell's k-point.", "With r²SCAN, VASP also relaxed the states that are stable or nearly so in a larger supercell, of 175 atoms whose images lie 12.8 Å apart, and corrected them likewise. That changed their energies by −0.11 eV at +1. HSE06 wasn't run in that cell, and its energies at those charges are given the same changes.", "As the Fermi level rises through the gap, the defect's charge goes from +1 to 0. (+1/0) is shallow: no deeper state of its electron was found, and a hydrogen-like model with a calculated band mass of 0.23 free-electron masses binds it by roughly 0.029 eV. No negative state was found to be stable in the gap.", "Counting from the valence-band top, the study from r²SCAN's energies, in HSE06's gap of 3.01 eV on r²SCAN's structure, has (+1/0) shallow, about 0.029 eV from the conduction-band bottom by a hydrogen-like model.", "At a charge of +1, it has 4 O at 1.55 Å, where Zn had 4 O at 1.99 Å.", "In HSE06 some of the charge is in a band at a charge of 0, so that state is left out.", "The defect's own relaxation in HSE06 gained 0.05 eV at +1.", "At a charge of −1 the extra electrons spread widely from each of the search's usual starting structures that settled in PBEsol, whose conduction band lies too low. So four distorted starting structures were relaxed again at a k-point where that band lies 1.12 eV higher. None gave a settled structure with those electrons localised in the gap. A DX centre isn't ruled out.", "These further numbers aren't settled. A state at a charge of 0 isn't counted, since some of the charge is in a band. If it is counted, then by HSE06's own states, at +1 and 0, (+1/0) lies 0.61 eV inside the conduction band. The energy of so spread an electron depends on the cell. At its one k-point, the perfect crystal's lowest empty level lies 0.98 eV above the conduction-band bottom, and the electron gains up to 0.18 eV by exchange with itself.", "A shallow level's depth isn't the hybrid's own, since the model takes its mass and permittivity from the study in r²SCAN. HSE06 often makes so wide a gap too narrow, by a few tenths of an eV or, in the widest, by over 2 eV, so levels may lie further from one edge or both than is given, and one just inside the true gap may be missed.", "The functionals r²SCAN and HSE06 agree that this defect can turn positive (a donor level), and that it is stable at a charge of +1 and 0. A level counts here however deep it is, and needn't dope the crystal. Further charges may be stable in each. The one level that can be compared is (+1/0): r²SCAN and HSE06 make it shallow by the same hydrogen-like model, and differ by under 1% of the gap. These results aren't independent: the hybrid starts from r²SCAN's structures and spins and tries no other charge, and r²SCAN takes HSE06's band edges. The defect wasn't calculated in DD-RSH-CAM.", "Across a series of dopants on Zn's site in this crystal, r²SCAN, HSE06 and DD-RSH-CAM mostly agree on the trend of the levels that all three give as values. Among 15 dopants, 74 pairs of those levels have the same charges and lie at least 5% of the gap apart in some functional, and all three put 62 of these pairs in the same order. That leaves out any level that one of them doesn't settle, on which they may agree less. On whether a dopant can turn positive, negative, both or neither anywhere in the gap, they agree for 13 of the 15 whose stable charges all three give."]}, "run_times": {"this_property": ["Our DFT code, r²SCAN single point (7 atoms, 121 k-points): 4 s on 4 vCPUs (AMD EPYC).", "Our DFT code, HSE06 single point with band energies (7 atoms, 121 k-points, bands at 3 k-points): 31 s on 16 vCPUs (AMD EPYC).", "Our DFT code, r²SCAN single point with band energies (7 atoms, 432 k-points, bands at 4 k-points): 5 s on 4 vCPUs (AMD EPYC).", "Our DFT code, r²SCAN DFPT Γ-point phonons, permittivity and Born charges with their ground state (7 atoms, 256 k-points, further k-points of its own for the field's response): 15 s on 16 vCPUs (AMD EPYC).", "pydefect, finite-size charge corrections, 12 runs: 2 s each on 4 vCPUs (Intel Xeon), summing to 24 s.", "Its runs, timed or not, include those on the perfect crystal, and the semilocal search for the defect's structures."]}}